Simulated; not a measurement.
{"step": "CH3NC(CH2)NCH2* → CH3NC(CH2)N* + CH2*", "face": "NiSi₂(111)", "about": "Part of a network of reactions for the thermal atomic layer deposition of NiSi2 on itself. The slab was cut from the crystal at rev-vdW-DF2's lattice (a = 5.437 Å), and is 10.9 Å thick, with its lowest 50% of atoms held and Si outermost. In rev-vdW-DF2 it had the lowest surface energy of 18 endings of 9 low-index faces that aren't polar, each in its smallest cell, at chemical potentials midway between those of the film's equilibria with its two neighbouring solids. In rev-vdW-DF2's tests of this slab with Cl, CO and an adatom, a finer k-mesh than the energies' moved an energy of adsorption by up to 0.02 eV (2.5%), a wider cell (where the site was the same) by 0.009 eV (1.1%), and more held layers by 0.01 eV (1.2%), where the percentages are of those energies' mean size.", "method": "Plane-wave PAW DFT in our DFT code. rev-vdW-DF2 made the structures and vibrations, from starts that learned potentials proposed, and r²SCAN+rVV10, optB88-vdW and RPBE are single points on those structures. optB88-vdW is close kin to rev-vdW-DF2, so their agreement shows little, and RPBE has no dispersion, so it binds large fragments too weakly. A star marks what is adsorbed. Each fragment is alone in its cell on a clean face, where a film that grows is crowded and rough. Energies are electronic, with no zero-point energy unless they say so. The slab is Ni36Si72, with its lowest 54 atoms held, in a cell of 1.15 nm² by 27.5 Å, with a dipole correction. Its k-mesh is 2×2 shifted for structures and 3×3 shifted for energies, which are extrapolated from a Gaussian smearing of 0.2 eV. Each energy had a search for lower electronic states. rev-vdW-DF2's also tested for a magnet, and the other methods have spin only where it found one. Wavenumbers are with the slab held still, so by the reduced mass the stretch of a bond to one of its atoms is too low, by up to about half where that atom is much the lighter. Reactants and products are each at their lowest found, and apart, from runs that aren't among those timed here. Atoms count as bonded within 1.22 times the sum of their covalent radii plus 0.1 Å, and hollows of different stacking aren't told apart.", "search": "The learned potential PET-MAD began 18 scans and 40 guesses with the bonds half made, and refined the lowest, which it also tried at 24 other places. Another learned potential climbed from 32 copies of the lowest tops. DFT tried 3 of the lowest paths, and a lower one may exist. Moves between sites and conformers are taken to be faster than the step. One calculator jumped between all these structures, which is the likely cause of any warning on its trajectory's energy.", "known_errors": ["Against 15 barriers of small molecules on Ru, Rh, Ir and NiAl, derived from measurements (three are those of functionals that match molecular beams, one of them RPBE), the mean absolute error was 0.41 eV (46% of the mean size) in rev-vdW-DF2, 0.50 (55%) in r²SCAN+rVV10, 0.35 (39%) in optB88-vdW and 0.16 (18%) in RPBE. On average rev-vdW-DF2 put the 7 from the gas 0.56 eV (77%) too low, the 5 splittings on the surface 0.29 eV (31%) too low and the 3 recombinations 0.28 eV (22%) too high. In rev-vdW-DF2, 29 differences between them of over 0.2 eV (0.87 on average) were 58% off, and 86% had the right sign. So rev-vdW-DF2 missed our pass mark (0.2 eV and 25%, with differences under 50% off and 85% right in sign). RPBE met it. Trends between faces are barely tested. No measured case had a halogen, a precursor or a large ligand, or was on Mo or a silicide.", "A random 162 steps were searched again on PET-MAD alone, about three times as hard and from another seed. In rev-vdW-DF2 its top was over 0.1 eV lower (about 14% of a typical barrier) in 24, and that much higher in 11. Only 10 of the lower ones were converged saddles that lead to the products, and those were at most 0.5 eV lower.", "As a test of the program alone, VASP made r²SCAN+rVV10 single points on the same structures for 1099 steps of smaller fragments without spin. Its barriers differed from our DFT code's by a mean 0.004 eV (0.6% of their mean size), and by at most 0.03."], "outcome": "The top is a saddle that was converged on DFT's forces, with a negative curvature along its mode. DFT relaxations from its two sides gave the structures before and after it. Those could stop at 0.05 eV/Å, so either may be a shelf and no true minimum.", "top_above_the_reactants_eV": {"rev-vdW-DF2": 1.03, "r²SCAN+rVV10": 1.12, "optB88-vdW": 1.06, "RPBE": 1.2, "range": "0.17 eV, 15% of their mean size (0.09 eV without RPBE)"}, "reaction_energy_eV": {"rev-vdW-DF2": 0.12, "r²SCAN+rVV10": 0.17, "optB88-vdW": 0.11, "RPBE": 0.2, "range": "0.09 eV, 60% of their mean size (0.06 eV without RPBE)", "signs": "agree"}, "rates": {"about": "By transition-state theory, at kT/h over the highest in free energy of the top and the two sides, with no tunnelling, diffusion or count of equivalent paths. Where two fragments meet, a constant is per site, and is to be multiplied by both coverages. The adsorbate's atoms vibrate harmonically on a rigid slab, with imaginary modes and those under 50 cm⁻¹ raised to that, which understates the entropy of what is loosely bound.", "°C": [200, 300, 400], "forward": {"rev-vdW-DF2_zero_point_change_to_the_top_eV": -0.07, "rev-vdW-DF2_prefactor_over_the_top_at_300_°C_per_s": "6.0e+12", "log10_rate_constant_per_s": {"rev-vdW-DF2": [2.5, 4.3, 5.6], "r²SCAN+rVV10": [1.5, 3.5, 5.0], "optB88-vdW": [2.1, 4.1, 5.4], "RPBE": [0.6, 2.8, 4.4], "range": [1.9, 1.5, 1.2], "range_without_RPBE": [1.0, 0.8, 0.6]}}, "backward": {"rev-vdW-DF2_zero_point_change_to_the_top_eV": -0.01, "rev-vdW-DF2_prefactor_over_the_top_at_300_°C_per_s": "5.8e+12", "log10_rate_constant_per_s": {"rev-vdW-DF2": [3.2, 4.9, 6.1], "r²SCAN+rVV10": [2.8, 4.5, 5.8], "optB88-vdW": [2.8, 4.5, 5.8], "RPBE": [2.2, 4.1, 5.4], "range": [1.0, 0.8, 0.7], "range_without_RPBE": [0.4, 0.4, 0.3]}}}, "in_rev-vdW-DF2": {"apart": {"CH3NC(CH2)NCH2*": "C to 1 Si (×2); N to 1 Si", "CH2*": "C to 1 Ni and 1 Si", "CH3NC(CH2)N*": "C to 1 Si; N to 1 Ni and 1 Si; N to 1 Si"}, "along_the_path": {"before": {"eV_against_the_top_on_the_structures_mesh": -0.69, "parting_C1–N4_Å": 1.49, "bonded": "C to 1 Si (×2); N to 1 Si (×2)"}, "top": {"eV_against_the_top_on_the_structures_mesh": 0.0, "parting_C1–N4_Å": 2.0, "bonded": "C to 1 Si (×2); N to 1 Ni and 1 Si; N to 1 Si"}, "after": {"eV_against_the_top_on_the_structures_mesh": -0.46, "parting_C1–N4_Å": 2.66, "bonded": "C to 1 Ni and 1 Si; N to 1 Ni and 1 Si; C to 1 Si; N to 1 Si"}}, "at_the_top": {"bonds_to_the_slab_Å": {"C1–Si(s)": [1.89], "N4–Si(s)": [1.79], "N4–Ni(s)": [2.21], "C6–Si(s)": [2.09], "N9–Si(s)": [1.82]}, "own_bonds_Å": {"N4–C5": 1.35, "C5–C6": 1.47, "C5–N9": 1.38, "N9–C10": 1.46}, "bader_charge_e": -2.32, "bader_charges_e": {"C1": -0.66, "N4": -1.35, "C5": 0.88, "C6": -0.42, "N9": -1.37, "C10": 0.32}, "work_function_eV": {"clean": 4.74, "with_it": 3.9}, "d_band_centre_of_the_bonded_atoms_when_clean_eV": -2.67, "largest_move_of_a_slab_atom_Å": 0.25, "wavenumbers_cm-1": "358i 121 169 181 201 214 257 294 327 339 393 472 532 622 664 695 747 844 930 973 996 1036 1092 1102 1132 1275 1306 1324 1404 1410 1427 1452 2891 2977 2987 2994 3015 3061 3090", "structure_Å": "C1 0.00 0.00 1.42; H2 -0.59 0.76 1.94; H3 0.57 -0.65 2.10; N4 1.43 1.37 1.20; C5 2.65 1.06 1.70; C6 3.67 2.07 1.98; H7 3.27 3.04 2.29; H8 4.45 1.72 2.66; N9 2.98 -0.28 1.68; C10 3.99 -0.81 2.60; H11 3.94 -1.90 2.55; H12 5.02 -0.50 2.33; H13 3.77 -0.48 3.62; Si(s) -0.98 -0.80 0.02; Ni(s) 1.02 0.32 -0.69; Si(s) 1.00 2.63 0.00; Si(s) 4.62 2.44 0.14; Si(s) 2.94 -0.86 -0.05"}}, "run_times": ["a search for a fragment's poses with the learned potential PET-MAD (121 atoms): 884 s on 16 vCPUs (AMD EPYC).", "a search for a step's saddles with the learned potential PET-MAD (121 atoms): 2,978 s on 16 vCPUs (Intel Xeon).", "rev-vdW-DF2 search for a saddle and its ends in our DFT code, with the learned potential PET-MAD choosing the steps, 2 runs (121 atoms): 615 to 1,151 s each on 16 vCPUs (AMD EPYC, Intel Xeon).", "rev-vdW-DF2 relaxation of a slab in our DFT code (108 atoms): 33 s on 16 vCPUs (AMD EPYC).", "rev-vdW-DF2 single point on a slab in our DFT code, with a search for lower electronic states, 3 runs (108 to 121 atoms): 26 to 720 s each on 16 vCPUs (AMD EPYC, Intel Xeon).", "r²SCAN+rVV10 single point on a slab in our DFT code, with a search for lower electronic states, 2 runs (108 to 121 atoms): 128 to 199 s each on 16 vCPUs (AMD EPYC).", "optB88-vdW single point on a slab in our DFT code, with a search for lower electronic states, 2 runs (108 to 121 atoms): 47 to 72 s each on 16 vCPUs (AMD EPYC).", "RPBE single point on a slab in our DFT code, with a search for lower electronic states, 2 runs (108 to 121 atoms): 45 to 46 s each on 16 vCPUs (AMD EPYC).", "searches for saddles and their ends with a learned potential, and not DFT (121 atoms): 22 s on one shared H100.", "rev-vdW-DF2 force constants of an adsorbate by finite differences in our DFT code, 3 runs (121 atoms): 484 to 1,085 s each on 16 vCPUs (AMD EPYC, Intel Xeon)."]}